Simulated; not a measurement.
{"formula": "Cu3Sn", "space_group": "Pm-3m", "property": "Bader charges", "method": {"name": "r²SCAN, with Bader's analysis of the density", "program": "our DFT code", "known_error": "In our tests on over 100 crystals, our DFT code's and VASP's mean charges of an element differed by 0.01 e in the median, and by about 0.3 e at most, in perchlorates, where our DFT code's match a calculation with all the electrons."}, "notes": ["A Bader charge is not an oxidation state: in a salt it's usually smaller, and in an alloy it also counts how the atoms share the space.", "Our own script averages the atoms' charges, and gives any maximum of the density on a bond between two like atoms of a non-metal or metalloid to those atoms.", "Electrons between the atoms, as in an electride, count as an atom's unless the density has a maximum there.", "The values leave out spin–orbit coupling.", "The remaining notes are on the crystal's structure and ground state.", "r²SCAN puts grey tin, the reference for Sn, about 0.1 eV per atom too far below white tin, the metal (against the real difference in Mehl et al., arXiv:2010.07168). So a metal's formation energy can be about 0.1 eV too high for each Sn atom, as our fit to measured intermetallics also finds, with a wide scatter. That changes its energy above the hull only where elemental Sn is a competing phase."], "caution": "The crystal's structure or ground state is in some doubt; see the notes after the results.", "structure": {"cell": {"a": 3.829}, "sites": [["Cu", "3c", 0, 0.5, 0.5], ["Sn", "1a", 0, 0, 0]], "relaxed_in": "r²SCAN", "starting_structure": "a calculated one from the Alexandria database"}, "values": {"mean_charges_e": {"Cu": -0.07, "Sn": 0.21}, "mean_basin_volumes_Å3": {"Cu": 12.8, "Sn": 17.7}}, "ground_state": {"method": "r²SCAN", "program": "our DFT code", "energy_above_hull_meV_per_atom": 74, "magnetic_order": "none"}, "notes_on_the_results": {"notes": ["The remaining notes are on the crystal's structure and ground state.", "Another structure of this formula, one from the Materials Project in space group P6_3/mmc, lies 47 meV per atom below the crystal."]}, "run_times": {"this_property": ["Our DFT code, r²SCAN single point with Bader charges (4 atoms, 3,456 k-points): 12 s on 4 vCPUs (AMD EPYC)."]}}